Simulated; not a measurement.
{"material": "amorphous Sc₁O₁.₀₉N₀.₂₇ on GaAs", "family": "amorphous insulators on silicon, germanium and other cubic channels", "design": {"channel": "GaAs", "host": "Sc", "guest": null, "share": 0.1, "nitrogen": 0.2}, "what": "one periodic stack of amorphous Sc₁O₁.₀₉N₀.₂₇ and GaAs(001), with two interfaces", "formula": "Ga48Sc58As40N18O72", "method": "A stack is periodic, with two abrupt interfaces on GaAs(001), and has no native oxide, interlayer, hydrogen or fixed charge. Both of the channel's faces end in Ga. The insulator has just enough extra anions to take the electrons of the faces' cut bonds. The insulator was melted and quenched between the faces by the learned potential PET-MAD, with every mass set to 25 u, under restraints that keep the channel whole, its back bonds free of anions, the anions apart and the film unpolarised. Then r²SCAN relaxed it for up to about eight steps at one k-point, with the channel's inner planes held, and lined up the two sides by the potentials at their atoms. The insulator's edges are medians over 6 cells of the glass alone, which PET-MAD quenched and r²SCAN relaxed. They are from PBE0 with 1/ε∞ of exact exchange, in one snapshot of PET-MAD's zero-point and 300 K vibrations. The channel's edges are HSE06's at r²SCAN's lattice, with the valence edge raised as spin–orbit coupling raises r²SCAN's. The code is our DFT code, but for the channel's lattice and spin–orbit shift and the glass's ε∞, which are VASP's.", "check_against_measurements": {"summary": "This method failed its check, against internal photoemission from one group on 12 channels and photoemission from seven groups on silicon. Between channels, a change in the insulator's conduction edge over the channel's valence edge was 0.68 eV off (root mean square), where 0.5 was allowed and predicting no change gives 0.70. A change of insulator was 0.69 eV off for electrons, against 0.64, and 0.87 for holes, against 0.92. Without silica, both were about twice as far off as predicting no change. Against internal photoemission, the conduction edges of insulators other than silica lay 0.5 eV too low on silicon, on average, and 0.5 eV too high on germanium. Barriers for holes were 0.7 eV too high on average, and Al₂O₃'s and HfO₂'s on silicon 0.9 to 2.3 eV too high. Nine of the alloy channels weren't compared, SiGe among them. The channel's gap, which the barrier for electrons subtracts, is unchecked, as are the density, the permittivity and the bonds.", "properties": {}}, "caveats": ["The potential feels no long-range field, and it sets where the ions near the interface end up, and so the interface's dipole. Melting eight pairs again in r²SCAN moved their mean barriers by up to 0.7 eV, and the standard errors leave that out.", "A stack has a gap if r²SCAN gives it over 0.3 eV at its one k-point. The others are averaged in, and the mean is unsound if they are the majority.", "By our own rule, a cell is partly crystallised if its cations' strongest Bragg peak is over half a perfect crystal's. Glassy ones have 0.15 to 0.4 of it, and some lie between.", "The hybrid's gaps of these glasses can miss those of real films by about 2 eV either way. Silica's is 9.9 eV against a measured 8.9 (Afanas'ev and Stesmans, 2000)."], "this_stack": {"electron_barrier_ev": 1.744, "hole_barrier_ev": 1.284, "r2scan_gap_at_one_k_point_ev": 1.336}, "mean_of_all_stacks": {"electron_barrier_ev": 1.56, "hole_barrier_ev": 1.468, "percent_with_a_gap": 100.0}, "partly_crystallised": false, "strongest_bragg_peak_of_the_cations": 0.197, "mean_atom_of_the_channel_faces": {"bonds_to_insulator_anions": 1.812, "bonds_to_insulator_cations": 0.312, "bonds_along_the_face": 0.0, "share_with_under_four_bonds": 0.188}, "largest_force_left_ev_angstrom": 0.123, "quench_ps": 13.8, "structure_from_learned_potential": {"lattice_angstrom": [[11.336, 0.0, 0.0], [0.0, 11.336, 0.0], [0.0, 0.0, 31.744]], "sites_fractional": [["Ga", 0.9706, 0.9868, 0.45], ["Ga", 0.2569, 0.2903, 0.4565], ["Ga", 0.0089, 0.5142, 0.4503], ["Ga", 0.2549, 0.6923, 0.4491], ["Ga", 0.512, 0.9864, 0.4366], ["Ga", 0.7231, 0.1961, 0.4516], ["Ga", 0.4985, 0.4614, 0.4395], ["Ga", 0.7977, 0.7678, 0.4583], ["As", 0.122, 0.3765, 0.4043], ["As", 0.3669, 0.1289, 0.408], ["As", 0.1325, 0.8659, 0.4108], ["As", 0.3874, 0.6093, 0.3984], ["As", 0.638, 0.349, 0.4021], ["As", 0.8707, 0.1172, 0.4012], ["As", 0.6417, 0.8552, 0.4023], ["As", 0.8794, 0.6303, 0.405], ["Ga", 0.999, 0.2489, 0.3581], ["Ga", 0.2461, 0.9975, 0.3617], ["Ga", 0.0066, 0.7546, 0.3598], ["Ga", 0.2461, 0.4956, 0.3562], ["Ga", 0.4936, 0.2418, 0.358], ["Ga", 0.7474, 0.9938, 0.3562], ["Ga", 0.5033, 0.7508, 0.3564], ["Ga", 0.7533, 0.5005, 0.3591], ["As", 0.125, 0.125, 0.3125], ["As", 0.375, 0.375, 0.3125], ["As", 0.125, 0.625, 0.3125], ["As", 0.375, 0.875, 0.3125], ["As", 0.625, 0.125, 0.3125], ["As", 0.875, 0.375, 0.3125], ["As", 0.625, 0.625, 0.3125], ["As", 0.875, 0.875, 0.3125], ["Ga", 0.0, 0.0, 0.2678], ["Ga", 0.25, 0.25, 0.2678], ["Ga", 0.0, 0.5, 0.2678], ["Ga", 0.25, 0.75, 0.2678], ["Ga", 0.5, 0.0, 0.2678], ["Ga", 0.75, 0.25, 0.2678], ["Ga", 0.5, 0.5, 0.2678], ["Ga", 0.75, 0.75, 0.2678], ["As", 0.125, 0.375, 0.2232], ["As", 0.375, 0.125, 0.2232], ["As", 0.125, 0.875, 0.2232], ["As", 0.375, 0.625, 0.2232], ["As", 0.625, 0.375, 0.2232], ["As", 0.875, 0.125, 0.2232], ["As", 0.625, 0.875, 0.2232], ["As", 0.875, 0.625, 0.2232], ["Ga", 0.0, 0.25, 0.1786], ["Ga", 0.25, 0.0, 0.1786], ["Ga", 0.0, 0.75, 0.1786], ["Ga", 0.25, 0.5, 0.1786], ["Ga", 0.5, 0.25, 0.1786], ["Ga", 0.75, 0.0, 0.1786], ["Ga", 0.5, 0.75, 0.1786], ["Ga", 0.75, 0.5, 0.1786], ["As", 0.125, 0.125, 0.1339], ["As", 0.375, 0.375, 0.1339], ["As", 0.125, 0.625, 0.1339], ["As", 0.375, 0.875, 0.1339], ["As", 0.625, 0.125, 0.1339], ["As", 0.875, 0.375, 0.1339], ["As", 0.625, 0.625, 0.1339], ["As", 0.875, 0.875, 0.1339], ["Ga", 0.0066, 0.9968, 0.0901], ["Ga", 0.2485, 0.2524, 0.0879], ["Ga", 0.0028, 0.4986, 0.0887], ["Ga", 0.2448, 0.7556, 0.0883], ["Ga", 0.4984, 0.9996, 0.0912], ["Ga", 0.7437, 0.2595, 0.0891], ["Ga", 0.4924, 0.5068, 0.088], ["Ga", 0.75, 0.747, 0.0904], ["As", 0.1305, 0.3852, 0.0371], ["As", 0.3681, 0.1144, 0.0461], ["As", 0.1236, 0.8816, 0.0403], ["As", 0.3676, 0.6362, 0.0419], ["As", 0.6225, 0.3935, 0.0416], ["As", 0.8791, 0.1233, 0.0484], ["As", 0.6236, 0.8706, 0.0456], ["As", 0.8693, 0.6198, 0.0459], ["Ga", 0.9604, 0.2828, 0.0086], ["Ga", 0.2863, 0.9632, 0.994], ["Ga", 0.98, 0.7557, 0.0032], ["Ga", 0.2107, 0.5641, 0.993], ["Ga", 0.5255, 0.2206, 0.0147], ["Ga", 0.7147, 0.0356, 0.0125], ["Ga", 0.486, 0.7752, 0.997], ["Ga", 0.7814, 0.4852, 0.9929], ["Sc", 0.7451, 0.0291, 0.5269], ["O", 0.7249, 0.0851, 0.7185], ["N", 0.9226, 0.8818, 0.7745], ["Sc", 0.4608, 0.2758, 0.8744], ["O", 0.3751, 0.3954, 0.4722], ["O", 0.2714, 0.8656, 0.6322], ["N", 0.8655, 0.8985, 0.4862], ["Sc", 0.7992, 0.7868, 0.5531], ["O", 0.1966, 0.6448, 0.591], ["N", 0.8652, 0.9662, 0.5751], ["Sc", 0.8815, 0.8713, 0.6497], ["O", 0.8005, 0.204, 0.5029], ["O", 0.7019, 0.6665, 0.8735], ["O", 0.417, 0.7341, 0.781], ["Sc", 0.7834, 0.797, 0.8414], ["Sc", 0.1675, 0.6962, 0.5317], ["Sc", 0.4861, 0.3245, 0.7791], ["N", 0.9741, 0.8326, 0.8713], ["Sc", 0.7421, 0.3287, 0.8051], ["Sc", 0.7992, 0.4611, 0.7183], ["Sc", 0.2693, 0.7456, 0.7397], ["O", 0.7591, 0.8236, 0.6971], ["N", 0.6341, 0.1443, 0.9824], ["O", 0.4821, 0.3771, 0.5649], ["Sc", 0.9385, 0.1915, 0.8667], ["Sc", 0.7169, 0.73, 0.9308], ["O", 0.9909, 0.744, 0.5491], ["Sc", 0.4986, 0.7772, 0.5269], ["Sc", 0.3884, 0.9922, 0.9028], ["Sc", 0.9477, 0.4373, 0.9136], ["O", 0.2519, 0.6525, 0.6868], ["Sc", 0.1875, 0.2145, 0.5659], ["O", 0.4367, 0.4867, 0.7495], ["O", 0.4853, 0.9511, 0.7432], ["O", 0.1731, 0.878, 0.8103], ["O", 0.887, 0.6545, 0.8079], ["N", 0.0318, 0.7737, 0.658], ["O", 0.0227, 0.0779, 0.4968], ["Sc", 0.8711, 0.1592, 0.6888], ["Sc", 0.8135, 0.7329, 0.75], ["O", 0.1167, 0.0492, 0.5859], ["O", 0.7663, 0.6659, 0.505], ["Sc", 0.2454, 0.4622, 0.7729], ["O", 0.7462, 0.4596, 0.5732], ["N", 0.5011, 0.3394, 0.653], ["O", 0.8243, 0.224, 0.6307], ["O", 0.8092, 0.7245, 0.6145], ["Sc", 0.2436, 0.473, 0.8826], ["N", 0.1722, 0.642, 0.7796], ["O", 0.1861, 0.3778, 0.7175], ["Sc", 0.4313, 0.5016, 0.5239], ["O", 0.9177, 0.4312, 0.4898], ["N", 0.8605, 0.3504, 0.9705], ["Sc", 0.3247, 0.6964, 0.6319], ["O", 0.5494, 0.6951, 0.9497], ["O", 0.6876, 0.9633, 0.8137], ["Sc", 0.8888, 0.9515, 0.9164], ["O", 0.0553, 0.095, 0.8278], ["O", 0.2623, 0.0924, 0.8703], ["O", 0.9093, 0.6057, 0.7214], ["N", 0.802, 0.1232, 0.9026], ["O", 0.9671, 0.1378, 0.7458], ["O", 0.5822, 0.8305, 0.6469], ["Sc", 0.0879, 0.007, 0.7697], ["O", 0.006, 0.2596, 0.5684], ["N", 0.5344, 0.0713, 0.6538], ["N", 0.381, 0.8593, 0.9626], ["O", 0.734, 0.8825, 0.8962], ["O", 0.4315, 0.8954, 0.5673], ["Sc", 0.0276, 0.3112, 0.7459], ["O", 0.6214, 0.4718, 0.817], ["Sc", 0.7531, 0.4932, 0.5121], ["Sc", 0.6906, 0.491, 0.8782], ["Sc", 0.5719, 0.9537, 0.6015], ["O", 0.4313, 0.8696, 0.854], ["O", 0.1228, 0.6138, 0.4749], ["Sc", 0.3001, 0.7519, 0.8322], ["O", 0.2818, 0.2778, 0.6139], ["O", 0.5795, 0.5059, 0.489], ["O", 0.9131, 0.3398, 0.6943], ["Sc", 0.6768, 0.6876, 0.6605], ["Sc", 0.6716, 0.0912, 0.8572], ["N", 0.0659, 0.5493, 0.8802], ["Sc", 0.1867, 0.1837, 0.9192], ["Sc", 0.2119, 0.2194, 0.82], ["N", 0.107, 0.3681, 0.8019], ["O", 0.1852, 0.8682, 0.5318], ["O", 0.6084, 0.0876, 0.4738], ["O", 0.5855, 0.2325, 0.8232], ["Sc", 0.0141, 0.9316, 0.5352], ["O", 0.7194, 0.4849, 0.6572], ["O", 0.0807, 0.6546, 0.9729], ["O", 0.5025, 0.6197, 0.5649], ["O", 0.4272, 0.2199, 0.7279], ["Sc", 0.9772, 0.2568, 0.5073], ["Sc", 0.9739, 0.4906, 0.8209], ["Sc", 0.1371, 0.9504, 0.6648], ["O", 0.2816, 0.5653, 0.9406], ["O", 0.8779, 0.4013, 0.7732], ["Sc", 0.6055, 0.9499, 0.6947], ["Sc", 0.5313, 0.875, 0.7983], ["Sc", 0.7202, 0.2458, 0.9377], ["O", 0.9893, 0.5212, 0.6388], ["O", 0.3047, 0.3186, 0.9073], ["Sc", 0.3785, 0.703, 0.9199], ["N", 0.9669, 0.0293, 0.6605], ["O", 0.0413, 0.0556, 0.9124], ["Sc", 0.5386, 0.4746, 0.6952], ["Sc", 0.4606, 0.227, 0.5996], ["O", 0.2414, 0.1125, 0.6788], ["O", 0.2236, 0.8018, 0.8927], ["O", 0.6596, 0.6017, 0.7261], ["O", 0.0513, 0.2961, 0.904], ["Sc", 0.0059, 0.6703, 0.6063], ["Sc", 0.0297, 0.761, 0.8068], ["Sc", 0.9438, 0.1111, 0.6022], ["O", 0.7817, 0.5567, 0.9398], ["O", 0.6614, 0.7505, 0.7911], ["N", 0.8436, 0.3957, 0.8624], ["O", 0.5134, 0.1075, 0.891], ["Sc", 0.5583, 0.6034, 0.7803], ["O", 0.5999, 0.3535, 0.9064], ["O", 0.5869, 0.1091, 0.565], ["O", 0.1696, 0.2769, 0.5053], ["O", 0.355, 0.6094, 0.8648], ["O", 0.2021, 0.9125, 0.7245], ["O", 0.3429, 0.1161, 0.5552], ["N", 0.6465, 0.8787, 0.5423], ["O", 0.446, 0.906, 0.4823], ["Sc", 0.296, 0.2811, 0.6766], ["O", 0.8119, 0.1665, 0.8173], ["Sc", 0.5782, 0.212, 0.6909], ["Sc", 0.3393, 0.0555, 0.7263], ["Sc", 0.0735, 0.7094, 0.9083], ["Sc", 0.8546, 0.399, 0.6244], ["Sc", 0.06, 0.612, 0.6895], ["Sc", 0.1199, 0.9599, 0.8659], ["Sc", 0.5766, 0.4819, 0.6033], ["Sc", 0.818, 0.0352, 0.7732], ["O", 0.649, 0.3488, 0.7365], ["O", 0.8807, 0.8197, 0.9625], ["O", 0.2323, 0.117, 0.7708], ["N", 0.3511, 0.3438, 0.8209], ["O", 0.5074, 0.6002, 0.6509], ["O", 0.2809, 0.0747, 0.9527], ["Sc", 0.4779, 0.0442, 0.5214], ["O", 0.3367, 0.6703, 0.503], ["Sc", 0.2671, 0.9542, 0.5769]]}, "structure_after_r2scan": {"lattice_angstrom": [[11.336, 0.0, 0.0], [0.0, 11.336, 0.0], [0.0, 0.0, 31.744]], "sites_fractional": [["Ga", 0.9763, 0.9924, 0.4481], ["Ga", 0.2598, 0.2977, 0.4557], ["Ga", 0.0116, 0.5205, 0.4499], ["Ga", 0.2577, 0.6962, 0.4488], ["Ga", 0.5135, 0.9916, 0.4356], ["Ga", 0.7235, 0.2011, 0.4494], ["Ga", 0.503, 0.4652, 0.438], ["Ga", 0.8041, 0.7719, 0.4596], ["As", 0.1231, 0.3807, 0.4035], ["As", 0.3672, 0.1319, 0.4073], ["As", 0.1352, 0.8679, 0.4101], ["As", 0.3888, 0.6126, 0.3979], ["As", 0.6388, 0.3514, 0.3999], ["As", 0.8719, 0.1192, 0.3996], ["As", 0.6427, 0.8577, 0.4023], ["As", 0.88, 0.6339, 0.4046], ["Ga", 0.9999, 0.2505, 0.3581], ["Ga", 0.2473, 0.9987, 0.3615], ["Ga", 0.008, 0.7561, 0.3599], ["Ga", 0.2482, 0.4977, 0.3563], ["Ga", 0.4938, 0.2423, 0.3577], ["Ga", 0.748, 0.9945, 0.3562], ["Ga", 0.505, 0.7533, 0.3566], ["Ga", 0.7549, 0.5026, 0.3594], ["As", 0.125, 0.125, 0.3125], ["As", 0.375, 0.375, 0.3125], ["As", 0.125, 0.625, 0.3125], ["As", 0.375, 0.875, 0.3125], ["As", 0.625, 0.125, 0.3125], ["As", 0.875, 0.375, 0.3125], ["As", 0.625, 0.625, 0.3125], ["As", 0.875, 0.875, 0.3125], ["Ga", 0.0, 0.0, 0.2678], ["Ga", 0.25, 0.25, 0.2678], ["Ga", 0.0, 0.5, 0.2678], ["Ga", 0.25, 0.75, 0.2678], ["Ga", 0.5, 0.0, 0.2678], ["Ga", 0.75, 0.25, 0.2678], ["Ga", 0.5, 0.5, 0.2678], ["Ga", 0.75, 0.75, 0.2678], ["As", 0.125, 0.375, 0.2232], ["As", 0.375, 0.125, 0.2232], ["As", 0.125, 0.875, 0.2232], ["As", 0.375, 0.625, 0.2232], ["As", 0.625, 0.375, 0.2232], ["As", 0.875, 0.125, 0.2232], ["As", 0.625, 0.875, 0.2232], ["As", 0.875, 0.625, 0.2232], ["Ga", 0.0, 0.25, 0.1786], ["Ga", 0.25, 0.0, 0.1786], ["Ga", 0.0, 0.75, 0.1786], ["Ga", 0.25, 0.5, 0.1786], ["Ga", 0.5, 0.25, 0.1786], ["Ga", 0.75, 0.0, 0.1786], ["Ga", 0.5, 0.75, 0.1786], ["Ga", 0.75, 0.5, 0.1786], ["As", 0.125, 0.125, 0.1339], ["As", 0.375, 0.375, 0.1339], ["As", 0.125, 0.625, 0.1339], ["As", 0.375, 0.875, 0.1339], ["As", 0.625, 0.125, 0.1339], ["As", 0.875, 0.375, 0.1339], ["As", 0.625, 0.625, 0.1339], ["As", 0.875, 0.875, 0.1339], ["Ga", 0.0042, 0.9985, 0.0898], ["Ga", 0.2462, 0.254, 0.0879], ["Ga", 0.0002, 0.5009, 0.0881], ["Ga", 0.2439, 0.7559, 0.0877], ["Ga", 0.4972, 0.0008, 0.0908], ["Ga", 0.7426, 0.2597, 0.0888], ["Ga", 0.4908, 0.5089, 0.0876], ["Ga", 0.7476, 0.7488, 0.0898], ["As", 0.1278, 0.3865, 0.0368], ["As", 0.3641, 0.1147, 0.0462], ["As", 0.1204, 0.8823, 0.0404], ["As", 0.3653, 0.6363, 0.0409], ["As", 0.6209, 0.3933, 0.0412], ["As", 0.8758, 0.1238, 0.0468], ["As", 0.6191, 0.8705, 0.0438], ["As", 0.8654, 0.6207, 0.0446], ["Ga", 0.9563, 0.2856, 0.0076], ["Ga", 0.2769, 0.9707, 0.9935], ["Ga", 0.9819, 0.753, 0.002], ["Ga", 0.2084, 0.5625, 0.9916], ["Ga", 0.5195, 0.2223, 0.0141], ["Ga", 0.7076, 0.0388, 0.0117], ["Ga", 0.475, 0.7802, 0.9953], ["Ga", 0.7776, 0.4847, 0.9919], ["Sc", 0.7423, 0.0368, 0.5251], ["O", 0.7037, 0.1035, 0.7173], ["N", 0.8991, 0.8984, 0.7704], ["Sc", 0.4409, 0.2878, 0.8767], ["O", 0.3803, 0.3999, 0.4703], ["O", 0.265, 0.894, 0.6326], ["N", 0.8724, 0.9051, 0.4837], ["Sc", 0.8013, 0.7962, 0.5573], ["O", 0.2216, 0.6714, 0.5911], ["N", 0.8639, 0.9813, 0.5701], ["Sc", 0.8731, 0.876, 0.6581], ["O", 0.8025, 0.2091, 0.4998], ["O", 0.6912, 0.6733, 0.8744], ["O", 0.3879, 0.7521, 0.7816], ["Sc", 0.7613, 0.8107, 0.8435], ["Sc", 0.1737, 0.7078, 0.5315], ["Sc", 0.4549, 0.3429, 0.7813], ["N", 0.9507, 0.8508, 0.8674], ["Sc", 0.7144, 0.3467, 0.8019], ["Sc", 0.7688, 0.4779, 0.7175], ["Sc", 0.2442, 0.771, 0.739], ["O", 0.7252, 0.8458, 0.6992], ["N", 0.6282, 0.147, 0.9814], ["O", 0.4875, 0.3838, 0.565], ["Sc", 0.912, 0.2106, 0.8614], ["Sc", 0.706, 0.7317, 0.9319], ["O", 0.9977, 0.7541, 0.5558], ["Sc", 0.5016, 0.7846, 0.5254], ["Sc", 0.3691, 0.0051, 0.9036], ["Sc", 0.9382, 0.4454, 0.9105], ["O", 0.2748, 0.6863, 0.6871], ["Sc", 0.1853, 0.2217, 0.5644], ["O", 0.4077, 0.5015, 0.7502], ["O", 0.4626, 0.9735, 0.7433], ["O", 0.1528, 0.886, 0.8079], ["O", 0.8613, 0.6728, 0.8062], ["N", 0.0283, 0.788, 0.6641], ["O", 0.0299, 0.0859, 0.4931], ["Sc", 0.8511, 0.174, 0.6859], ["Sc", 0.7789, 0.7498, 0.7516], ["O", 0.1125, 0.0561, 0.5863], ["O", 0.7747, 0.6749, 0.5063], ["Sc", 0.2152, 0.4829, 0.768], ["O", 0.7496, 0.4728, 0.5737], ["N", 0.4819, 0.3525, 0.6549], ["O", 0.8255, 0.2427, 0.6276], ["O", 0.7735, 0.7629, 0.6192], ["Sc", 0.2294, 0.4811, 0.8804], ["N", 0.1215, 0.6512, 0.7636], ["O", 0.1623, 0.3965, 0.7148], ["Sc", 0.4408, 0.5057, 0.5228], ["O", 0.9182, 0.4376, 0.4882], ["N", 0.8602, 0.3529, 0.9683], ["Sc", 0.3502, 0.7334, 0.6353], ["O", 0.5356, 0.6991, 0.9482], ["O", 0.6661, 0.9775, 0.8143], ["Sc", 0.8757, 0.9616, 0.9156], ["O", 0.0288, 0.1067, 0.8268], ["O", 0.2406, 0.103, 0.8703], ["O", 0.8661, 0.6297, 0.7174], ["N", 0.786, 0.1342, 0.8993], ["O", 0.9434, 0.1549, 0.7442], ["O", 0.5334, 0.8397, 0.6496], ["Sc", 0.0627, 0.0265, 0.7678], ["O", 0.0073, 0.2632, 0.5653], ["N", 0.5303, 0.0919, 0.6502], ["N", 0.3687, 0.8661, 0.9617], ["O", 0.7192, 0.8863, 0.9005], ["O", 0.4306, 0.9022, 0.5662], ["Sc", 0.0032, 0.3274, 0.7438], ["O", 0.5959, 0.4866, 0.8177], ["Sc", 0.7574, 0.5027, 0.5127], ["Sc", 0.6745, 0.498, 0.8786], ["Sc", 0.5707, 0.9587, 0.6001], ["O", 0.4114, 0.8888, 0.8537], ["O", 0.1234, 0.6227, 0.4742], ["Sc", 0.2825, 0.7778, 0.8352], ["O", 0.2776, 0.2856, 0.6121], ["O", 0.5878, 0.5077, 0.4862], ["O", 0.8891, 0.3608, 0.6931], ["Sc", 0.6516, 0.7072, 0.6623], ["Sc", 0.6486, 0.1113, 0.8553], ["N", 0.0471, 0.5662, 0.8783], ["Sc", 0.1676, 0.1918, 0.9195], ["Sc", 0.1812, 0.2419, 0.8221], ["N", 0.0814, 0.387, 0.7989], ["O", 0.1854, 0.8785, 0.5288], ["O", 0.6074, 0.095, 0.471], ["O", 0.5583, 0.2493, 0.8228], ["Sc", 0.0135, 0.9417, 0.5338], ["O", 0.7042, 0.5021, 0.6562], ["O", 0.0811, 0.6526, 0.9719], ["O", 0.5193, 0.6248, 0.56], ["O", 0.4037, 0.2381, 0.7289], ["Sc", 0.9786, 0.2623, 0.5049], ["Sc", 0.9502, 0.5077, 0.8186], ["Sc", 0.1289, 0.9747, 0.6631], ["O", 0.2792, 0.5633, 0.9396], ["O", 0.8531, 0.4212, 0.7715], ["Sc", 0.5788, 0.9671, 0.694], ["Sc", 0.5085, 0.8924, 0.7979], ["Sc", 0.7112, 0.2537, 0.9376], ["O", 0.987, 0.5437, 0.6399], ["O", 0.2875, 0.3273, 0.9087], ["Sc", 0.3622, 0.7078, 0.9203], ["N", 0.9507, 0.0412, 0.6604], ["O", 0.0287, 0.0613, 0.9143], ["Sc", 0.5074, 0.4939, 0.695], ["Sc", 0.4576, 0.2336, 0.601], ["O", 0.225, 0.1339, 0.6791], ["O", 0.1995, 0.8169, 0.8931], ["O", 0.6255, 0.6172, 0.7264], ["O", 0.0428, 0.3064, 0.8945], ["Sc", 0.0496, 0.6862, 0.6116], ["Sc", 0.0034, 0.7787, 0.8027], ["Sc", 0.9383, 0.121, 0.6008], ["O", 0.7683, 0.5563, 0.9393], ["O", 0.6319, 0.7635, 0.7932], ["N", 0.8264, 0.4058, 0.8604], ["O", 0.4932, 0.1196, 0.8907], ["Sc", 0.527, 0.6184, 0.7817], ["O", 0.588, 0.3588, 0.9069], ["O", 0.5845, 0.1116, 0.5629], ["O", 0.1703, 0.2878, 0.5035], ["O", 0.3335, 0.6269, 0.8634], ["O", 0.1832, 0.9399, 0.7246], ["O", 0.339, 0.1234, 0.5532], ["N", 0.6477, 0.8841, 0.5416], ["O", 0.4485, 0.9121, 0.4809], ["Sc", 0.2811, 0.2998, 0.675], ["O", 0.7844, 0.1854, 0.8141], ["Sc", 0.5569, 0.2286, 0.6937], ["Sc", 0.3129, 0.0784, 0.7295], ["Sc", 0.0447, 0.7265, 0.9083], ["Sc", 0.8511, 0.4211, 0.627], ["Sc", 0.0308, 0.6298, 0.6985], ["Sc", 0.0985, 0.9743, 0.8646], ["Sc", 0.5792, 0.4939, 0.6027], ["Sc", 0.7938, 0.0512, 0.7712], ["O", 0.6243, 0.3662, 0.7373], ["O", 0.8977, 0.808, 0.9552], ["O", 0.2029, 0.1424, 0.772], ["N", 0.3229, 0.3651, 0.8244], ["O", 0.4973, 0.6111, 0.6468], ["O", 0.2672, 0.0853, 0.9533], ["Sc", 0.4739, 0.053, 0.5202], ["O", 0.3403, 0.6753, 0.5015], ["Sc", 0.2648, 0.9643, 0.5754]]}, "definitions": "The barrier for holes is the channel's valence edge less the insulator's, and that for electrons is the insulator's conduction edge less the channel's. By our own rule, the glass's valence edge passes over one filled level for every 20 anions, which in oxides usually puts it 0.2 to 0.7 eV under the highest, and with nitrogen can put it further. Its conduction edge passes over up to as many empty levels that are spread over fewer than ten atoms.", "run_times": ["r²SCAN and HSE06 on the channel's crystal in our DFT code (8 atoms): 46 s on 16 vCPUs (Intel Xeon).", "melt, quench and vibrations of the glass with PET-MAD, 6 runs (111 atoms): 2,150 to 3,052 s each on 4 vCPUs (AMD EPYC).", "r²SCAN relaxation of the glass in our DFT code, 6 runs (111 atoms): 110 to 564 s each on 16 vCPUs (AMD EPYC).", "levels of the glass in our DFT code, once with HSE06 and twice with dielectric-dependent PBE0, 6 runs (111 atoms): 247 to 531 s each on 16 vCPUs (AMD EPYC).", "melt and quench of the insulator on the channel with PET-MAD, 10 runs (236 atoms): 673 to 1,455 s each on 16 vCPUs (AMD EPYC, Intel Xeon).", "r²SCAN relaxation of the stack in our DFT code, 10 runs (236 atoms): 193 to 364 s each on 16 vCPUs (AMD EPYC)."]}